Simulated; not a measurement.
{"formula": "CaAu6Ga3", "space_group": "P1", "property": "relaxed structure and formation energy", "method": {"name": "r²SCAN", "program": "dft", "known_error": "On alloys and other crystals with few anions or none in our tests, it missed measured formation enthalpies by 0.05 eV per atom and volumes by 1.5% on average. Its competing phases and elements may have used any of our builds. Put on one zero, their energies agreed within 0.13 meV per atom in nine of ten, but about one magnetic run in fifty ended in another state."}, "notes": ["A learned potential took the relaxation's first steps, and DFT finished it. No distortion of lower symmetry was looked for, except any that an order of spins or orbitals brings, so the crystal may be unstable against one.", "The values with spin–orbit coupling rest on a further run, with no atom moved. All the others leave it out.", "The hull is built from a list of measured and predicted phases of these elements, in the same method. Most of those were relaxed by a learned potential and then loosely by DFT, which in a few left the potential's cell as it was.", "In our tests the cohesive energies of 22 transition metals missed by 0.4 eV per atom on average, and a compound carries its elements' errors in proportion.", "The states at the Fermi level are averaged over about 0.1 eV.", "A label such as Au1 counts that element's sites, in the structure's order.", "The formation energy is relative to fcc Ca, fcc Au and α-Ga.", "Our list of phases has no other structure of this formula, so none was compared."], "structure": {"cell": {"a": 6.197, "b": 6.334, "c": 6.53, "alpha": 93.48, "beta": 109.19, "gamma": 119.64}, "sites": [["Ca", "1a", 0, 0, 0], ["Au", "1a", 0.0272, 0.5135, 0.9948], ["Au", "1a", 0.0491, 0.9659, 0.5038], ["Au", "1a", 0.318, 0.4739, 0.4124], ["Au", "1a", 0.4298, 0.963, 0.8939], ["Au", "1a", 0.6548, 0.4524, 0.1935], ["Au", "1a", 0.6795, 0.1063, 0.5802], ["Ga", "1a", 0.0397, 0.552, 0.5829], ["Ga", "1a", 0.5181, 0.3733, 0.7626], ["Ga", "1a", 0.5598, 0.8076, 0.2232]], "relaxed_in": "r²SCAN", "before_relaxation": {"source": "a calculated one from the Alexandria database", "space_group": "P1", "cell": {"a": 6.271, "b": 6.328, "c": 6.648, "alpha": 93.96, "beta": 109.31, "gamma": 119.11}, "sites": [["Ca", "1a", 0, 0, 0], ["Au", "1a", 0.0198, 0.5091, 0.9904], ["Au", "1a", 0.0435, 0.9662, 0.499], ["Au", "1a", 0.3157, 0.4786, 0.4093], ["Au", "1a", 0.4211, 0.9549, 0.8829], ["Au", "1a", 0.6434, 0.439, 0.1899], ["Au", "1a", 0.6655, 0.0909, 0.5764], ["Ga", "1a", 0.0227, 0.5384, 0.5763], ["Ga", "1a", 0.5119, 0.379, 0.7613], ["Ga", "1a", 0.5554, 0.8043, 0.2118]]}}, "values": {"formation_energy_eV_per_atom": -0.318, "energy_above_hull_meV_per_atom": 83, "cohesive_energy_eV_per_atom": 3.43, "band_gap_eV": 0.0, "states_at_fermi_level_per_eV_per_atom": 0.3, "unenhanced_sommerfeld_coefficient_mJ_per_K2_per_mol_of_atoms": 0.71, "density_g_per_cm3": 11.74, "volume_Å3_per_atom": 20.24, "magnetic_order": "none", "formation_energy_with_spin_orbit_eV_per_atom": -0.323, "band_gap_with_spin_orbit_eV": 0.0, "states_at_fermi_level_with_spin_orbit_per_eV_per_atom": 0.31, "dimensions_of_bonding": 3, "is_polar": true, "nearest_neighbours_Å": {"Au–Ga": 2.48, "Ca–Au": 3.07}, "neighbours": {"Ca": "9 Au at 3.07 to 3.36 Å and 2 Ga at 3.25 and 3.40 Å", "Au1": "3 Ga (1 at 2.63, 1 at 2.64 and 1 at 2.74 Å), 4 Au at 2.84 to 3.01 Å and 2 Ca at 3.17 and 3.18 Å", "Au2": "3 Ga (1 at 2.58, 1 at 2.60 and 1 at 2.68 Å), 4 Au at 2.85 to 3.01 Å and 2 Ca at 3.23 and 3.36 Å", "Au3": "3 Ga (1 at 2.50, 1 at 2.55 and 1 at 2.58 Å), 3 Au (1 at 2.84, 1 at 2.94 and 1 at 3.01 Å) and 1 Ca at 3.13 Å", "Au4": "3 Ga (1 at 2.48, 1 at 2.58 and 1 at 2.64 Å), 4 Au at 2.85 to 3.01 Å and 2 Ca at 3.07 and 3.25 Å", "Au5": "3 Ga (1 at 2.59, 1 at 2.60 and 1 at 2.62 Å), 4 Au at 2.88 to 2.96 Å and 1 Ca at 3.31 Å", "Au6": "3 Ga (1 at 2.55, 1 at 2.59 and 1 at 2.74 Å), 3 Au (1 at 2.89, 1 at 2.91 and 1 at 3.00 Å) and 1 Ca at 3.14 Å", "Ga1": "6 Au at 2.55 to 2.74 Å", "Ga2": "6 Au at 2.50 to 2.74 Å and 1 Ca at 3.40 Å", "Ga3": "6 Au at 2.48 to 2.63 Å and 1 Ca at 3.25 Å"}, "shortest_distances_of_other_pairs_Å": {"Ga–Ga": 3.48}, "lowest_mixture_of_other_formulas": [{"formula": "Ca2Au9Ga3", "space_group": "C2/c", "share_of_atoms": 0.7, "formation_energy_eV_per_atom": -0.48, "structure_is_from": "Alexandria"}, {"formula": "AuGa", "space_group": "Pnma", "share_of_atoms": 0.3, "formation_energy_eV_per_atom": -0.219, "structure_is_from": "the Materials Project"}], "energy_above_that_mixture_meV_per_atom": 83}, "notes_on_the_results": {"notes": ["No lower state came from starting with parallel spins."]}, "run_times": {"relaxation_and_ground_state": ["The learned potential PET-MAD, first guess at the structure, which DFT may not use (10 atoms): 15 s on 4 vCPUs (AMD EPYC).", "r²SCAN single point (10 atoms, 48 k-points, spin-polarised): 41 s on 4 vCPUs (Intel Xeon).", "r²SCAN single point, 4 runs (10 atoms): from 13 s (180 k-points, spin-polarised, light settings) to 50 s (448 k-points) on 16 vCPUs, summing to 99 s.", "r²SCAN relaxation, 2 runs (10 atoms): 47 s (210 k-points, 9 steps) and 47 s (448 k-points, 6 steps) on 16 vCPUs (AMD EPYC).", "r²SCAN single point with band energies (10 atoms, 252 k-points, bands at 601 k-points): 38 s on 16 vCPUs (AMD EPYC).", "r²SCAN single point with density of states (10 atoms, 100 k-points, 800-point k-mesh for the density of states): 15 s on 16 vCPUs (AMD EPYC).", "r²SCAN+SOC single point with density of states (10 atoms, 100 k-points, 800-point k-mesh for the density of states): 67 s on 16 vCPUs (AMD EPYC).", "Together these used 87 vCPU-minutes."]}}